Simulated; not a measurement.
{"formula": "Sr2Ca2As2O", "space_group": "I4/mmm", "property": "Seebeck coefficient against doping and temperature", "of": {"carriers": "electrons"}, "method": {"name": "Boltzmann equation at a constant relaxation time, on HSE06's bands with spin–orbit coupling, as our own script fitted them to its levels and r²SCAN's", "program": "The DFT code and BoltzTraP2 26.3.1", "known_error": "In our only tests with gaps over 1 eV in r²SCAN, on three oxides and TiCoSb, whose gaps reach 2.2 eV, it fell short of all 14 measured coefficients, typically by a third. Our checks add no k-points between the lines that a note describes, so a value can occasionally be off by several times what they show, above all where many bands cross near an edge, as in a supercell."}, "notes": ["Each mass is that of one parabolic band with as many electrons and the same conductivity or Seebeck coefficient.", "The values without an axis are for grains of all orientations side by side.", "While one sign of carrier conducts, the coefficient depends on how the relaxation time changes with energy, and not on its length. The second set of values has scattering in proportion to the density of states, which in doped crystals missed measurements by more, nearly always falling short, and sometimes had the wrong sign.", "The highest power factor is sought among the dopings of 10¹⁷ to 10²¹ per cm³ that give the coefficient the carriers' own sign, and leave the Fermi level within 0.5 eV of the gap.", "Doping only moves the Fermi level in the static crystal's bands, which is crude at 10²¹ per cm³. Phonon drag and polarons are left out, and whether the crystal can be so doped or so heated isn't calculated.", "The remaining notes are on the crystal's structure and ground state.", "The gap in r²SCAN+rVV10 is typically 20 to 30% too narrow, by our tests."], "caution": "Some of these results are doubtful; see the notes after them.", "structure": {"cell": {"a": 4.6, "c": 16.058}, "sites": [["Sr", "4e", 0, 0, 0.1702], ["Ca", "4c", 0, 0.5, 0], ["As", "4e", 0, 0, 0.3682], ["O", "2a", 0, 0, 0]], "relaxed_in": "r²SCAN+rVV10", "starting_structure": "a calculated one, made by putting other elements into a structure from the Materials Project or the Crystallography Open Database and relaxing it with the learned potential PET-OMat"}, "values": {"net_doping_per_cm3": [1e+18, 1e+19, 1e+20, 1e+21], "seebeck_coefficient_microvolt_per_K": {"300 K": [-352, -166, -47, null], "600 K": [-442, -248, -93, null], "900 K": [-498, -303, -132, null]}, "seebeck_coefficient_with_scattering_by_density_of_states_microvolt_per_K": {"300 K": [-306, -125, -18, null], "600 K": [-388, -196, -44, null], "900 K": [-437, -242, -72, null]}, "seebeck_coefficient_by_axis_microvolt_per_K": {"a": {"300 K": [-352, -166, -48, null], "600 K": [-442, -248, -94, null], "900 K": [-499, -304, -135, null]}, "c": {"300 K": [-351, -166, -47, null], "600 K": [-440, -246, -85, null], "900 K": [-488, -292, -111, null]}}, "conductivity_over_relaxation_time_1e18_per_ohm_m_s": {"300 K": [0.1, 1.0, 8.2, null], "600 K": [0.093, 0.92, 7.8, null], "900 K": [0.085, 0.84, 7.3, null]}, "conductivity_over_relaxation_time_by_axis_1e18_per_ohm_m_s": {"a": {"300 K": [0.14, 1.4, 11, null], "600 K": [0.13, 1.2, 11, null], "900 K": [0.12, 1.1, 10, null]}, "c": {"300 K": [0.029, 0.29, 2.3, null], "600 K": [0.027, 0.26, 2.2, null], "900 K": [0.024, 0.23, 1.9, null]}}, "undoped_seebeck_coefficient_microvolt_per_K": {"900 K": -386}, "undoped_seebeck_coefficient_with_scattering_by_density_of_states_microvolt_per_K": {"900 K": -855}, "undoped_seebeck_coefficient_by_axis_microvolt_per_K": {"a": {"900 K": -372}, "c": {"900 K": -535}}, "undoped_conductivity_over_relaxation_time_1e18_per_ohm_m_s": {"900 K": 0.00019}, "undoped_conductivity_over_relaxation_time_by_axis_1e18_per_ohm_m_s": {"a": {"900 K": 0.00027}, "c": {"900 K": 4.9e-05}}, "undoped_carriers_of_each_sign_per_cm3": {"900 K": 1600000000000000.0}, "fermi_level_above_the_conduction_band_bottom_eV": {"300 K": [-0.04, 0.04, 0.21, null], "600 K": [-0.14, -0.01, 0.2, null], "900 K": [-0.26, -0.07, 0.17, null]}, "conductivity_mass_in_electron_masses": {"300 K": [0.28, 0.28, 0.35, null], "600 K": [0.3, 0.31, 0.36, null], "900 K": [0.33, 0.34, 0.39, null]}, "seebeck_mass_in_electron_masses": {"300 K": [0.33, 0.33, 0.34, null], "600 K": [0.33, 0.34, 0.36, null], "900 K": [0.35, 0.35, 0.37, null]}, "highest_power_factor_over_relaxation_time_1e10_W_per_m_K2_s": {"300 K": 2.8, "600 K": 7.3, "900 K": 13}, "doping_at_that_power_factor_per_cm3": {"300 K": 1e+19, "600 K": 4e+19, "900 K": 9e+19}, "seebeck_coefficient_at_that_power_factor_microvolt_per_K": {"300 K": -142, "600 K": -140, "900 K": -140}, "gap_of_these_bands_eV": 1.67}, "ground_state": {"method": "r²SCAN+rVV10", "program": "dft", "energy_above_hull_meV_per_atom": 0, "magnetic_order": "none"}, "notes_on_the_results": {"notes": ["The bands are r²SCAN's, corrected by a fit to HSE06's own levels at 49 k-points. Near the edges the fit misses a point that is left out of it by about 3 meV, on average.", "The bands have a gap of 1.67 eV, against a gap of 1.38 eV in r²SCAN with spin–orbit coupling.", "Within 0.3 eV of their bottom, the conduction bands have minima at the zone-boundary point k = (0, 0, 1) (one valley). Here k is in the reciprocal axes of the conventional cell. Valleys with a barrier of under 15 meV between them count as one. Where two bands cross, the interpolation can make the crossing look like a valley.", "The sums count the calculated bands' states within 1.2 eV of the band edges, with BoltzTraP2's limit on the Fermi function's argument (fd._FD_XMAX) set to 60. For the second set, our script finds the mean squared velocity at each energy in bins of 0.005 meV, on up to eight randomly shifted k-meshes.", "BoltzTraP2 interpolated the bands from 200 k-points that symmetry leaves distinct, and misses further points near the edges by about 1 meV. The crystal's lattice planes lie up to 8.0 Å apart, so each k-point near a band edge was put on a line of 12 across the zone, at right angles to those planes. As a check, the sums were repeated with lines of half as many, and with a Fourier series that is smoother from one line to the next, each time with other random shifts. That changes the given tables of Seebeck coefficients and conductivities by 1% or less, with a coefficient's size taken as at least 86 μV/K and at most 500.", "The undoped values hang on the gap, and the coefficient above all on the assumption that electrons and holes have the same relaxation time. At 900 K they hold only for a perfect crystal, since a real one's defects can outnumber so few carriers. At 300 and 600 K so few carriers cross the gap that they aren't given.", "A null Seebeck coefficient at one doping is where the Fermi level would lie over 0.5 eV beyond the gap, which wasn't calculated."]}, "run_times": {"this_property": ["r²SCAN single point, 2 runs (7 atoms): 7 s (75 k-points) and 9 s (243 k-points) on 4 vCPUs (AMD EPYC).", "r²SCAN single point with band energies, 6 runs (7 atoms, 75 k-points): from 5 s (bands at 6 k-points) to 16 s (bands at 55 k-points) on 4 vCPUs (AMD EPYC), summing to 50 s.", "r²SCAN+SOC single point with band energies, 3 runs (7 atoms, 75 k-points): from 11 s (bands at 33 k-points) to 13 s (bands at 43 k-points) on 16 vCPUs (AMD EPYC), summing to 36 s.", "r²SCAN+SOC single point with band energies, 2 runs (7 atoms, 75 k-points): 19 s (bands at 8 k-points) and 25 s (bands at 7 k-points) on 4 vCPUs (Intel Xeon).", "Gaussian-process model of a hybrid's correction to the bands, 3 runs: 1 to 2 s each on 4 vCPUs (Intel Xeon), summing to 4 s.", "HSE06+SOC single point with band energies, 2 runs (7 atoms, 32 k-points, light settings): 54 s (bands at 18 k-points) and 65 s (bands at 23 k-points) on 16 vCPUs (AMD EPYC).", "r²SCAN+SOC single point with band energies (7 atoms, 75 k-points, bands at 113 k-points): 23 s on 16 vCPUs (Intel Xeon).", "BoltzTraP2, band interpolation and Boltzmann transport, 3 runs (7 atoms, 8 bands): from 15 s (200 irreducible k-points) to 16 s (140 irreducible k-points) on 4 vCPUs (AMD EPYC), summing to 47 s.", "BoltzTraP2, band interpolation and search for valleys (7 atoms, 8 bands, 93 irreducible k-points): 4 s on 4 vCPUs (AMD EPYC).", "Together these used 58 vCPU-minutes."]}}